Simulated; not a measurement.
{"formula": "C28H24O4", "space_group": "P-1", "property": "effective masses", "method": {"name": "r²SCAN+rVV10 without spin–orbit coupling or phonons, as the bare bands' conductivity masses, averaged over each edge's carriers at 300 K", "program": "The DFT code and BoltzTraP2 26.3.1"}, "notes": ["A carrier's mass is the harmonic mean over directions.", "The distance to the next band is the least at one k-point, among the states within 0.1 eV of the edge.", "A density-of-states mass gives the effective density of states at 300 K, and can lie under the conductivity mass where a band isn't parabolic.", "Values are capped at 50 mₑ. A heavier mass is only rough, and the interpolation's noise can make it far too light.", "Coordinates of k are in the reciprocal axes of the conventional cell.", "The remaining notes are on the crystal's structure and ground state.", "In a crystal of molecules, the gap in r²SCAN+rVV10 was typically 35 to 45% narrower than by G₀W₀ in our tests."], "values": {"electron_mass_mₑ": 6.7, "electron_masses_by_direction_mₑ": {"at 15° from a": 2.9, "at 15° from the normal to the ac plane": 10, "normal to the ab plane": "over 50"}, "electron_density_of_states_mass_mₑ": 5.9, "effective_density_of_conduction_states_at_300_K_per_cm3": 3.6e+20, "conduction_bottom_at": "zone-boundary point k = (0, 0, 0.5)", "distance_to_the_next_conduction_band_eV": 0.28, "hole_mass_mₑ": 15, "hole_masses_by_direction_mₑ": {"at 18° from the normal to the bc plane": 8.9, "at 16° from b": 12, "normal to the ab plane": "over 50"}, "hole_density_of_states_mass_mₑ": 9.3, "effective_density_of_valence_states_at_300_K_per_cm3": 7.2e+20, "valence_top_at": "zone-boundary point k = (0, 0.5, 0.5)", "distance_to_the_next_valence_band_eV": 0.93}, "structure": {"cell": {"a": 5.416, "b": 8.101, "c": 12.174, "alpha": 87.59, "beta": 79.99, "gamma": 86.54}, "sites": [["C", "2i", 0.0246, 0.3202, 0.3501], ["C", "2i", 0.0194, 0.3148, 0.1414], ["C", "2i", 0.0651, 0.7324, 0.7412], ["C", "2i", 0.1389, 0.7369, 0.9398], ["C", "2i", 0.2171, 0.4348, 0.3638], ["C", "2i", 0.26, 0.8407, 0.699], ["C", "2i", 0.2791, 0.8502, 0.5854], ["C", "2i", 0.281, 0.8945, 0.3137], ["C", "2i", 0.2888, 0.2981, 0.7662], ["C", "2i", 0.3197, 0.838, 0.2055], ["C", "2i", 0.3262, 0.2403, 0.6584], ["C", "2i", 0.4353, 0.9322, 0.4935], ["C", "2i", 0.4597, 0.8581, 0.382], ["C", "2i", 0.4646, 0.2582, 0.8353], ["H", "2i", 0.0625, 0.692, 0.0234], ["H", "2i", 0.1479, 0.8718, 0.9375], ["H", "2i", 0.1317, 0.5535, 0.3947], ["H", "2i", 0.1134, 0.97, 0.3445], ["H", "2i", 0.1199, 0.3731, 0.7963], ["H", "2i", 0.1799, 0.8695, 0.1531], ["H", "2i", 0.185, 0.2663, 0.606], ["H", "2i", 0.3313, 0.3841, 0.4241], ["H", "2i", 0.332, 0.6858, 0.9165], ["H", "2i", 0.337, 0.4577, 0.2839], ["H", "2i", 0.373, 0.9026, 0.7473], ["H", "2i", 0.4343, 0.3036, 0.9195], ["O", "2i", 0.1049, 0.7486, 0.556], ["O", "2i", 0.2059, 0.3946, 0.1107]], "relaxed_in": "r²SCAN+rVV10", "starting_structure": "a measured one from the Crystallography Open Database"}, "ground_state": {"method": "r²SCAN+rVV10", "program": "dft", "energy_above_hull_meV_per_atom": 204, "magnetic_order": "none"}, "notes_on_the_results": {"notes": ["Electrons, whose edge lies at the zone-boundary point k = (0, 0, 0.5): 2.85 mₑ at 15° from a, 10.5 at 15° from the normal to the ac plane and 1500 normal to the ab plane, with a harmonic mean of 6.71. Their density-of-states mass, with all bands and valleys, is 5.88 mₑ. At the edge's own wavevector, the next band lies 0.48 eV higher. Among the states within 0.1 eV of the edge, that vertical distance falls to about 0.28 eV.", "Holes, whose edge lies at the zone-boundary point k = (0, 0.5, 0.5): 8.94 mₑ at 18° from the normal to the bc plane, 12.3 at 16° from b and 1000 normal to the ab plane, with a harmonic mean of 15.4. Their density-of-states mass, with all bands and valleys, is 9.33 mₑ. At the edge's own wavevector, the next band lies 1.05 eV lower. Among the states within 0.1 eV of the edge, that vertical distance falls to about 0.93 eV.", "The remaining notes are on the crystal's structure and ground state.", "Its volume ends 7% smaller than in the measured structure from which it began. The calculation leaves out thermal and zero-point expansion."], "on_the_method": {"known_error": "We have no test on crystals of molecules or on bands as narrow as its electrons' and holes', whose masses depend strongly on the functional, and whose real carriers often hop as small polarons."}}, "run_times": {"this_property": ["r²SCAN+rVV10 single point with band energies, 4 runs (56 atoms, 24 k-points): from 19 s (bands at 61 k-points) to 51 s (bands at 320 k-points) on 16 vCPUs (Intel Xeon), summing to 2.5 min.", "BoltzTraP2, band interpolation and Boltzmann transport (56 atoms, 4 bands, 215 irreducible k-points): 3 s on 4 vCPUs (AMD EPYC).", "Together these used 40 vCPU-minutes."]}}